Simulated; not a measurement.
{"molecule": "SnF2(OH)", "what": "The cross section and rate for the ionisation of difluoro(hydroxo)tin by electrons, with its polarisability, in the gas", "formula": "HF2OSn", "ligands": {"OH": "hydroxo"}, "about": "Each species is calculated as one molecule in vacuum, in its lowest form found. Molecules are chosen to fill series, and some have never been made.", "series": ["The ions of MF2(OH), in the gas", "The ions of Sn(OH)X2, in the gas", "The ions of SnF2X, in the gas", "The ions of SnFₙ(OH), in the gas", "The ions of SnF₃₋ₙ(OH)ₙ, in the gas", "The ions of SnF2(OH)ₙ, in the gas"], "method": {"structure": "The lowest form found of the neutral, a doublet, from starts that the learned potential OrbMol-v2 proposed. It was relaxed in ωB97X-D3(BJ), in PySCF.", "cross_section": "The binary-encounter-Bethe (BEB) model of Kim and Rudd (Phys. Rev. A 50, 3954), a formula with no fitted constant, on the binding and kinetic energies of Hartree–Fock orbitals from PySCF 2.15.1. Those are in def2-TZVP. The level with the largest share (93%) of the orbital that ωB97X-D3(BJ)'s ion lacks is moved to ωB97M-V's vertical ionisation energy, as is any that lies above that, and the others keep Hartree–Fock's energies, which are often too deep. The rates depend strongly on those levels, so they're rougher than the peak. It's the total over all the ions that a collision gives, but leaves out excitation followed by autoionisation. Orbitals of like energies are listed together. Atoms beyond Ne have that basis uncontracted, and SBKJC core potentials, after Huo and Kim (Chem. Phys. Lett. 319, 576). Ionisation from those cores is left out.", "on_G₀W₀'s_levels": "The same sum, on ωB97X-D3(BJ)'s orbitals in that basis, with their binding energies from PySCF's G₀W₀ (density-fitted, by analytic continuation), and with no level moved. Each estimates a band of the photoelectron spectrum, without spin–orbit coupling, though beyond about 20 eV a real band often breaks up into satellites. Levels that DFT puts deeper than 40 eV only keep DFT's energies, and are marked so. A level's make-up is Löwdin's, in the free atoms' orbitals. Each spin has levels of its own, which only roughly stand for the ion's multiplets.", "dipole_and_polarisability": "ωB97M-V without its VV10 term, in PySCF, with all electrons in x2c-TZVPPall and diffuse functions. The polarisability is the electronic part alone, from the dipole in small static fields."}, "checks_against_measurements": ["On 13 measured peak cross sections of main-group molecules (etchants, CO2 and halides of Si, Ga, Ge and Sn), BEB on Hartree–Fock's levels is off by a mean of 1.54 Å² (20.6%), and it misses the limits that were set beforehand (20% in values, 50% in their differences, and 85% of those with the right sign). Its mean signed error is -9.8%, and its largest is 3.71 Å². Its differences between related molecules are 38% off, and 10 of the 11 that are clearly not zero have the right sign. On those 13, BEB on G₀W₀'s levels is off by 22.7%, and misses the limits too. On 7 more (alcohols, oxides of nitrogen and C2H2), which are too few to judge, the two are off by 12.5% and 20.6%, or 16.1% and 19.5% with a rough value for SiMe4.", "The rates, and the cross sections away from the peak, aren't checked.", "On 240 measured photoelectron bands up to 20 eV, of 50 small closed-shell molecules with no metal (matched in order), G₀W₀ is off by a mean of 0.24 eV (1.6%) and at most 1.0 eV, which passes the limit of 3% that was set beforehand. On 58 measured first bands of closed shells, many with heavy atoms, G₀W₀ is off by a mean of 0.15 eV (1.3%) and at most 0.5 eV, which passes the limit of 3% that was set beforehand. Radicals' aren't checked.", "On 16 measured polarisabilities (of hydrides, halides, three metallocenes and OsO4), ωB97M-V is off by a mean of 0.31 Å³ (3.6%), which passes the limit of 6% that was set beforehand, as do its trends. It had no case like this one, so this counts as unchecked."], "vertical_ionisation_energy_eV": {"ωB97M-V": 10.43, "PBE0-D3(BJ)": 10.39, "r²SCAN-D4": 10.31, "B2GP-PLYP-D3(BJ)": 10.38, "CCSD(T)": 10.34}, "Hartree–Fock_orbitals_[binding_eV,kinetic_eV,electrons]": [[11.5, 32.5, 1, "moved to the ionisation energy"], [14.0, 54.3, 1], [14.5, 60.6, 2], [15.7, 61.2, 1], [16.6, 82.5, 3], [17.0, 78.7, 5], [17.3, 77.4, 1], [17.8, 76.9, 1], [18.0, 61.2, 1], [18.6, 60.4, 1], [19.6, 51.6, 1], [20.5, 50.8, 1], [35.8, 71.3, 1], [36.6, 73.0, 1], [41.6, 104.2, 4], [560.1, 794.5, 2], [714.6, 1013.5, 4]], "BEB_cross_section_Å²": {"12 eV": 0.0944, "15 eV": 0.308, "20 eV": 1.26, "30 eV": 3.37, "50 eV": 5.46, "70 eV": 6.27, "100 eV": 6.54, "200 eV": 5.75, "500 eV": 3.68, "1000 eV": 2.31}, "its_peak": {"eV": 100, "Å²": 6.54}, "BEB_rate_coefficient_for_Maxwellian_electrons_m³_per_s": {"kT = 2 eV": {"value": 5.7e-17, "with_the_methods'_highest_and_lowest_ionisation_energies": [5.7e-17, 6e-17]}, "kT = 3 eV": {"value": 5.7e-16, "with_the_methods'_highest_and_lowest_ionisation_energies": [5.7e-16, 5.9e-16]}, "kT = 5 eV": {"value": 4.8e-15, "with_the_methods'_highest_and_lowest_ionisation_energies": [4.8e-15, 4.9e-15]}, "kT = 10 eV": {"value": 3.2e-14, "with_the_methods'_highest_and_lowest_ionisation_energies": [3.2e-14, 3.3e-14]}}, "on_G₀W₀'s_levels": {"G₀W₀_levels_[binding_eV,kinetic_eV,electrons,make-up]": [[10.6, 41.5, 1, "36% Sn 5s, 21% Sn 5p"], [12.6, 58.9, 1, "91% O 2p"], [12.8, 62.0, 1, "89% O 2p"], [13.2, 65.0, 1, "66% O 2p, 26% F 2p"], [13.9, 68.5, 1, "56% O 2p, 37% F 2p"], [14.5, 84.4, 4, "98% F 2p"], [14.9, 75.3, 4, "84% F 2p"], [15.2, 75.3, 1, "87% F 2p"], [15.7, 77.5, 1, "88% F 2p"], [16.5, 61.9, 1, "42% F 2p, 34% O 2p"], [16.8, 60.9, 1, "39% O 2p, 36% F 2p"], [18.2, 47.8, 1, "40% O 2p, 26% F 2p"], [18.6, 46.0, 1, "34% O 2p, 28% Sn 5s"], [31.2, 72.7, 2, "74% O 2s"], [35.6, 104.7, 4, "91% F 2s"], [523.6, 793.9, 2, "100% O 1s", "DFT's"], [673.0, 1012.9, 4, "100% F 1s", "DFT's"]], "BEB_cross_section_Å²": {"12 eV": 0.0664, "15 eV": 0.428, "20 eV": 1.92, "30 eV": 4.32, "50 eV": 6.65, "70 eV": 7.49, "100 eV": 7.71, "200 eV": 6.69, "500 eV": 4.23, "1000 eV": 2.64}, "its_peak": {"eV": 95, "Å²": 7.72}, "BEB_rate_coefficient_for_Maxwellian_electrons_m³_per_s": {"kT = 2 eV": 7.2e-17, "kT = 3 eV": 7.9e-16, "kT = 5 eV": 6.6e-15, "kT = 10 eV": 4.2e-14}, "agreement": "Its first level, at 10.64 eV, is 2% above ωB97M-V's vertical ionisation energy. Its peak is 18% above that on Hartree–Fock's levels, and its rate at kT = 3 eV is 38% above theirs."}, "in_ωB97M-V": {"dipole_moment_D": 3.31, "mean_polarisability_Å³": 6.41}, "atoms_in_ωB97X-D3(BJ)_Å": "Sn 0.000 0.000 0.000; F -0.291 -1.073 -1.558; F 0.529 1.730 -0.653; O -1.767 0.240 0.801; H -1.846 1.070 1.285", "run_times": ["ωB97X-D3(BJ) relaxations of a neutral species, with its vibrations, and its single points in four functionals and with spin–orbit coupling, and its ions at that structure, its Hartree–Fock orbitals and its dipole in small fields, in PySCF (5 atoms): 352 s on 4 vCPUs (AMD EPYC).", "ωB97X-D3(BJ) single points of a neutral and its cation, with the neutral's Hartree–Fock orbitals and G0W0 levels, in PySCF (5 atoms): 40 s on 4 vCPUs (Intel Xeon)."]}